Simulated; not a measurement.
{"formula": "Sb6O5F8", "space_group": "P1", "property": "orbital make-up of the electronic states", "method": {"name": "r²SCAN+rVV10, with Löwdin's projections of the states", "program": "our DFT code", "known_error": "In our tests on 61 crystals, our DFT code and VASP agreed within 0.05 eV on a centre and 1 point on a share nine times in ten, but another choice of orbitals often changes a share by 10 to 60% of itself, and typically moves a centre by 0.1 eV, or by 0.3 for an early metal's d and 0.7 for a metal's p."}, "notes": ["Our DFT code projects the states on free atoms' orbitals, made orthogonal by Löwdin's method, and our own script averages over energy, so counts and shares are approximate.", "A shell's centre is the mean energy of the middle 80% of its filled states, over all its element's atoms, and its marks are the means around their 10% and 90% points. Its count includes its share of the bonds, so a formally empty shell has one too.", "What a shell has below the lowest energy that is counted, as in the 2s bands of N, O and F, is left out, so its count can be short.", "Energies are from the valence-band top, and states are counted down to −12 eV, or −17 for Sb 5s. A shell may have gaps between its marks, so its centre is a mean and needn't be a level. Weight in a distant band can pull a mark far out, and the centre too.", "The shares of the highest filled and the lowest empty state are means over any states that are degenerate with them. Those within 0.3 eV can differ, since a flatter band nearby can outweigh that state.", "The rest of the states lies in shells that aren't named, such as most elements' outer s, or in no orbital, as between the atoms.", "These states are calculated without spin–orbit coupling, which would split Sb 5p.", "The remaining notes are on the crystal's structure and ground state.", "The gap in r²SCAN+rVV10 is typically 20 to 30% too narrow, by our tests."], "caution": "The crystal's structure or ground state is in some doubt; see the notes after the results.", "structure": {"cell": {"a": 4.159, "b": 5.947, "c": 13.111, "alpha": 83.32, "beta": 86.01, "gamma": 87.27}, "sites": [["Sb", "1a", 0, 0, 0], ["Sb", "1a", 0.0395, 1.0532, 0.2966], ["Sb", "1a", 0.4581, 0.4065, 0.8203], ["Sb", "1a", 0.5528, 0.3713, 0.142], ["Sb", "1a", 0.5599, 0.5384, 0.4972], ["Sb", "1a", 0.9662, 0.9947, 0.6958], ["O", "1a", 0.0618, 0.2623, 0.1582], ["O", "1a", 0.1014, 0.2141, 0.8782], ["O", "1a", 0.5921, 0.195, 0.722], ["O", "1a", 0.5546, 0.0978, 0.2433], ["O", "1a", 0.6017, 0.1884, 0.0221], ["F", "1a", 0.0708, 0.7775, 0.2305], ["F", "1a", 0.1358, 0.5195, 0.719], ["F", "1a", 0.0448, 0.5969, 0.4645], ["F", "1a", 0.5324, 0.8489, 0.4355], ["F", "1a", 0.6546, 0.8001, 0.6428], ["F", "1a", 0.588, 0.4421, 0.3608], ["F", "1a", 0.745, 0.8418, 0.9067], ["F", "1a", 1.0288, 0.1523, 0.5576]], "relaxed_in": "r²SCAN+rVV10", "starting_structure": "a calculated one from the Alexandria database"}, "values": {"filled_shells": {"Sb 5s": {"electrons_per_atom": 1.6, "centre_eV": -5.71, "lower_mark_eV": -9.4, "upper_mark_eV": -0.7}, "Sb 5p": {"electrons_per_atom": 1.4, "centre_eV": -3.65, "lower_mark_eV": -5.8, "upper_mark_eV": -0.7}, "O 2p": {"electrons_per_atom": 5.0, "centre_eV": -2.99, "lower_mark_eV": -6.9, "upper_mark_eV": -0.9}, "F 2p": {"electrons_per_atom": 5.6, "centre_eV": -4.02, "lower_mark_eV": -6.2, "upper_mark_eV": -2.6}}, "shares_within_0.3_eV_of_the_valence_band_top_percent": {"O 2p": 53, "Sb 5s": 21, "Sb 5p": 18, "F 2p": 6, "the rest": 2}, "shares_within_0.3_eV_of_the_conduction_band_bottom_percent": {"Sb 5p": 71, "O 2p": 10, "F 2p": 4, "Sb 5s": 4, "the rest": 11}, "shares_of_the_highest_filled_state_percent": {"O 2p": 54, "Sb 5p": 22, "Sb 5s": 20, "F 2p": 3, "the rest": 2}, "shares_of_the_lowest_empty_state_percent": {"Sb 5p": 73, "O 2p": 8, "Sb 5s": 5, "F 2p": 4, "the rest": 9}}, "ground_state": {"method": "r²SCAN+rVV10", "program": "our DFT code", "energy_above_hull_meV_per_atom": 56, "magnetic_order": "none"}, "notes_on_the_results": {"notes": ["The remaining notes are on the crystal's structure and ground state.", "The crystal's relaxation moved far from the starting structure.", "Started from a learned potential's guess instead, DFT relaxes the crystal into another form, with space group P1 and 16.87 Å³ per atom, which is 11 meV per atom lower.", "Another structure of this formula, one from the Materials Project in space group P2_1/c, lies 21 meV per atom below the crystal."]}, "run_times": {"this_property": ["Our DFT code, r²SCAN+rVV10 single point with density of states (19 atoms, 90 k-points, 700-point k-mesh for the density of states): 2.3 min on 16 vCPUs (AMD EPYC)."]}}